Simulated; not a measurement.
{"formula": "V4FeRu", "space_group": "P4/mmm", "property": "electric field gradients and quadrupole couplings", "method": {"name": "r²SCAN", "program": "dft", "known_error": "In our tests on 74 crystals, none a known magnet or with a U, 83 quadrupole couplings lay typically 10% from the measured ones, but small ones can be far off, and in four salts with nearly degenerate d orbitals Fe's Mössbauer splittings were mostly 1.6 to 3 times too large."}, "notes": ["The gradients are for atoms at rest. Vzz is the tensor's principal value of largest size. A coupling is the size of eQVzz/h, for the isotope's tabulated quadrupole moment Q (Stone, IAEA, INDC(NDS)-0833, 2021). A site's number counts its element's sites in the structure's order.", "The gradients are those of the magnetic state, whose order, uneven filling of the orbitals or slight distortion can give a site a gradient or an asymmetry that the structure's symmetry forbids. Where it makes a site's atoms differ, the largest is given. An NQR line leaves out the hyperfine field of that order, which would split it.", "The remaining notes are on the crystal's structure and ground state.", "r²SCAN puts the magnetic metals Cr, Fe and Co too low in energy beside many of their compounds, so one that has been made can seem unstable, most of all where that element is among its competing phases.", "r²SCAN can give a metal moments that are too large, or that the real one lacks, and can choose the wrong order."], "caution": "Some of these results are doubtful; see the notes after them.", "structure": {"cell": {"a": 2.96, "c": 8.917}, "sites": [["V", "2g", 0, 0, 0.3292], ["V", "2h", 0.5, 0.5, 0.162], ["Fe", "1a", 0, 0, 0], ["Ru", "1d", 0.5, 0.5, 0.5]], "relaxed_in": "r²SCAN", "starting_structure": "a calculated one from the Alexandria database"}, "values": {"sites": {"V1": {"Vzz_1e21_V_per_m2": 0.65, "asymmetry": 0.0, "Vzz_axis": "along c", "isotope": "51V", "quadrupole_coupling_size_MHz": 0.815, "highest_NQR_line_MHz": 0.175}, "V2": {"Vzz_1e21_V_per_m2": 1.9, "asymmetry": 0.0, "Vzz_axis": "along c", "isotope": "51V", "quadrupole_coupling_size_MHz": 2.38, "highest_NQR_line_MHz": 0.511}, "Fe": {"Vzz_1e21_V_per_m2": -2.45, "asymmetry": 0.0}, "Ru": {"Vzz_1e21_V_per_m2": -2.48, "asymmetry": 0.0, "isotope": "101Ru", "quadrupole_coupling_size_MHz": 27.6, "highest_NQR_line_MHz": 8.28}}}, "ground_state": {"method": "r²SCAN", "program": "dft", "energy_above_hull_meV_per_atom": 36, "magnetic_order": "ferrimagnetic", "kind_of_order_is_decided_in_this_method": false}, "notes_on_the_results": {"notes": ["By Löwdin's projections, V1's d orbitals hold 3.93 electrons, and dxy + dx²−y² − (dxz + dyz)/2 − dz² is 0.00, with z along the axis of Vzz; V2's d orbitals hold 3.98 electrons, and dxy + dx²−y² − (dxz + dyz)/2 − dz² is +0.01, with z along the axis of Vzz. These counts move charge from anions to cations, so they compare only between sites with like neighbours, and to about 0.03 electron. A positive imbalance makes Vzz more positive, but uneven p orbitals, which aren't counted, often outweigh it.", "At Fe and Ru, a coarser mesh of k-points may change the gradient by up to a quarter, or by 0.04 × 10²¹ V/m² where it is small.", "The remaining notes are on the crystal's structure and ground state.", "The magnetic order is undecided, since the lowest states are too close to rank with confidence."]}, "run_times": {"this_property": ["r²SCAN single point with electric field gradients, 2 runs (6 atoms, spin-polarised): 40 s (2,250 k-points) and 62 s (5,120 k-points) on 16 vCPUs (AMD EPYC).", "r²SCAN single point (6 atoms, 1,152 k-points, spin-polarised): 78 s on 4 vCPUs (AMD EPYC).", "Together these used 32 vCPU-minutes."]}}